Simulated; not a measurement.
{"formula": "Rb3Cu2PdBr9", "space_group": "P-3m1", "property": "relaxed structure and formation energy", "method": {"name": "r²SCAN+rVV10", "program": "dft", "known_error": "On compounds with a large volume per atom in our tests, it missed measured formation enthalpies by 0.06 eV per atom and volumes by 1.7% on average. Its competing phases and elements may have used any of our builds. Put on one zero, their energies agreed within 0.13 meV per atom in nine of ten, but about one magnetic run in fifty ended in another state."}, "notes": ["A learned potential took the relaxation's first steps, and DFT finished it. No distortion of lower symmetry was looked for, except any that an order of spins or orbitals brings, so the crystal may be unstable against one.", "The hull is built from a list of measured and predicted phases of these elements, in the same method. Most of those were relaxed by a learned potential and then loosely by DFT, which in a few left the potential's cell as it was.", "In our tests the cohesive energies of 22 transition metals missed by 0.4 eV per atom on average, and a compound carries its elements' errors in proportion.", "The states at the Fermi level are averaged over about 0.1 eV.", "A label such as Rb1 counts that element's sites, in the structure's order.", "The formation energy is relative to bcc Rb, fcc Cu, fcc Pd (ferromagnetic in r²SCAN+rVV10, unlike the real metal; the moments lower that metal by about 10 meV per Pd atom) and solid Br₂.", "Our list of phases has no other structure of this formula, so none was compared.", "r²SCAN binds monovalent Cu in halides too weakly against divalent Cu and the metal, by 0.3 to 0.5 eV for each Cu atom in our tests against measurement. So it makes the real CuCl, CuBr and CuI unstable, and halides with less Cu too stable."], "caution": "Some of these results are doubtful; see the notes after them.", "structure": {"cell": {"a": 7.268, "c": 8.86}, "sites": [["Rb", "1a", 0, 0, 0], ["Rb", "2d", "1/3", "2/3", 0.3296], ["Cu", "2d", "1/3", "2/3", 0.8387], ["Pd", "1b", 0, 0, 0.5], ["Br", "3e", 0.5, 0, 0], ["Br", "6i", 0.1672, 0.8328, 0.6668]], "relaxed_in": "r²SCAN+rVV10", "before_relaxation": {"source": "a calculated one from the Alexandria database", "space_group": "P-3m1", "cell": {"a": 7.417, "c": 9.032}, "sites": [["Rb", "1a", 0, 0, 0], ["Rb", "2d", "1/3", "2/3", 0.3298], ["Cu", "2d", "1/3", "2/3", 0.8402], ["Pd", "1b", 0, 0, 0.5], ["Br", "3e", 0.5, 0, 0], ["Br", "6i", 0.1668, 0.8332, 0.6661]]}}, "values": {"formation_energy_eV_per_atom": -1.073, "energy_above_hull_meV_per_atom": 0, "cohesive_energy_eV_per_atom": 2.98, "band_gap_eV": 0.0, "states_at_fermi_level_per_eV_per_atom": 0.27, "unenhanced_sommerfeld_coefficient_mJ_per_K2_per_mol_of_atoms": 0.64, "density_g_per_cm3": 4.95, "volume_Å3_per_atom": 27.02, "magnetic_order": "none", "dimensions_of_bonding": 3, "is_polar": false, "nearest_neighbours_Å": {"Cu–Br": 2.54, "Pd–Br": 2.57, "Rb–Br": 3.6}, "neighbours": {"Rb1": "12 Br at 3.63 Å [RbBr₁₂ cuboctahedron]", "Rb2": "12 Br (3 at 3.60, 6 at 3.63 and 3 at 3.65 Å) [RbBr₁₂ cuboctahedron]", "Cu": "6 Br (3 at 2.54 and 3 at 2.59 Å) [CuBr₆ octahedron]", "Pd": "6 Br at 2.57 Å [PdBr₆ octahedron]", "Br1": "2 Cu at 2.54 Å (180° apart) and 4 Rb (2 at 3.60 and 2 at 3.63 Å)", "Br2": "1 Pd at 2.57 Å, 1 Cu at 2.59 Å (Pd–Br–Cu 179°) and 4 Rb (3 at 3.63 and 1 at 3.65 Å)"}, "lowest_mixture_of_other_formulas": [{"formula": "Rb2CuPdBr6", "space_group": "Fm-3m", "share_of_atoms": 0.667, "formation_energy_eV_per_atom": -1.075, "structure_is_from": "Alexandria"}, {"formula": "RbCuBr3", "space_group": "I4/mcm", "share_of_atoms": 0.333, "formation_energy_eV_per_atom": -1.071, "structure_is_from": "OQMD"}], "energy_above_that_mixture_meV_per_atom": 0}, "notes_on_the_results": {"notes": ["Through its 6 Br, Cu shares corners with 3 Cu (Cu–Br–Cu 180°) and 3 Pd. Through its 6 Br, Pd shares corners with 6 Cu. That count leaves out Rb.", "No lower state came from starting with parallel or opposed spins. The first, coarse run had moments, which died in the relaxation.", "In our runs, under 1% of the halogen-rich crystals that began from a measured structure were metals without moments. So the real crystal may distort, split its valences or take moments, and have a gap, though HSE06 seldom opened one in such a metal's own structure."]}, "run_times": {"relaxation_and_ground_state": ["The learned potential PET-MAD, first guess at the structure, which DFT may not use (15 atoms): 12 s on 4 vCPUs (Intel Xeon).", "r²SCAN+rVV10 single point, 2 runs (15 atoms): 10 s (4×4×4 k-mesh, light settings) and 15 s (36 k-points, spin-polarised) on 4 vCPUs (Intel Xeon).", "r²SCAN+rVV10 single point, 12 runs: from 6 s (15 atoms, 4×4×4 k-mesh, spin-polarised, light settings) to 33 s (30 atoms, 32 k-points, spin-polarised, light settings) on 16 vCPUs, summing to 2.7 min.", "r²SCAN+rVV10 relaxation, 2 runs (15 atoms, 5×5×5 k-mesh, spin-polarised, 5 steps): 10 to 22 s each on 16 vCPUs.", "r²SCAN+rVV10 single point with band energies (15 atoms, 144 k-points, bands at 74 k-points): 13 s on 16 vCPUs (Intel Xeon).", "Together these used 57 vCPU-minutes."]}}